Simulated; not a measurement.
{"formula": "CsAc2(IO6)(O2)", "space_group": "P2/m", "property": "band gap", "method": {"name": "HSE06, without phonons or spin–orbit coupling, but for the values that name the coupling", "program": "dft", "known_error": "In our tests on 150 semiconductors to which it gave 1 to 4 eV, HSE06 missed the measured gap by 0.3 eV on average, and was up to about 1 eV too narrow in ionic ones."}, "notes": ["The change that spin–orbit coupling makes to the gap is from HSE06 made self-consistent with it.", "Coordinates of k are in the reciprocal axes of the conventional cell."], "values": {"band_gap_eV": 3.62, "gap_type": "indirect", "valence_top_at": "zone-boundary point k = (0.5, 0, 0)", "conduction_bottom_at": "Γ", "least_direct_gap_eV": 4.02, "least_direct_gap_at": "Γ", "band_gap_with_spin_orbit_eV": 3.62, "least_direct_gap_with_spin_orbit_eV": 4.02}, "structure": {"cell": {"a": 4.654, "b": 5.436, "c": 8.138, "beta": 105.76}, "sites": [["Cs", "1a", 0, 0, 0], ["Ac", "2n", 0.3872, 0.5, 0.6966], ["I", "1c", 0, 0, 0.5], ["O", "2m", 0.3259, 0, 0.6946], ["O", "2n", 0.3355, 0.5, 0.9931], ["O", "4o", 0.1663, 0.2582, 0.3979]], "relaxed_in": "r²SCAN", "starting_structure": "a calculated one from the Alexandria database"}, "ground_state": {"method": "r²SCAN", "program": "dft", "energy_above_hull_meV_per_atom": 13, "band_gap_eV": 2.46, "band_gap_with_spin_orbit_eV": 2.46, "magnetic_order": "none"}, "run_times": {"this_property": ["HSE06 single point with band energies (12 atoms, 60 k-points, bands at 7 k-points): 33 s on 16 vCPUs (Intel Xeon).", "HSE06 single point (12 atoms, 24 k-points): 13 s on 16 vCPUs (Intel Xeon).", "HSE06+SOC single point (12 atoms, 24 k-points): 5.0 min on 32 vCPUs (Intel Xeon).", "Together these used 2.9 vCPU-hours."]}}